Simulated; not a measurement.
{"property": "binding of a point defect to a dislocation", "host": "AlAs", "host_structure": "zinc-blende", "dislocation": "perfect 60° dislocation", "burgers_vector": "1/2⟨110⟩, 4.02 Å long", "line": "⟨110⟩", "glide_plane": "{111}", "core": "Al core", "form": "glide set, with a 5/7 ring and a single period (rings as seen along the line)", "defect": "Ni in place of Al", "series": ["Substitutes for Al, and its vacancy, at the perfect 60° dislocation (Al core) in AlAs, by defect", "Ni in place of Al at the dislocations of AlAs, by dislocation"], "definition": "The defect's energy in the perfect crystal less that at its best place found at the core, each over the same cell without it, so that a positive value means attraction. The defect is defined by the atoms added and removed, and may take any shape. The main value has the Fermi level at the middle of each method's own gap, and on each side the charge that HSE06 makes stable there, among those found. The cores' own bands keep their filling.", "cell": "A periodic cell of 576 atoms, 16.1 Å long along the line, has two straight dislocations of opposite sign. Each lies 20 Å from the nearest other, and the cell was strained to cancel its mean stress, except along the line. They were begun undissociated, and the cell is too small for widely split partials. The two cores are chemically unlike, and can carry opposite charges, which shifts each one's electrostatic potential. One dislocation takes the defect.", "method": "Plane-wave PAW DFT in our DFT code, at 0 K, with no vibrations or spin–orbit coupling. Every run has a cutoff of 330 eV (the middle of its fade, and below the program's default for many elements), with our DFT code's larger frozen core for As, and Gaussian smearing of 0.01 eV. r²SCAN relaxed the structures, at its own lattice. The values in HSE06 and a dielectric-dependent r²SCAN hybrid (12.1% exact exchange, which is 1/ε∞ in r²SCAN) are single points on those. Each supercell's energy follows our DFT code's search for lower electronic states, magnetic ones included. The reference is a perfect supercell of 576 atoms with the same length along the line. Forces are under 0.02 eV/Å, at the k-point (¼, ¼, ¼). Charged cells have Kumagai and Oba's correction, with r²SCAN's static permittivity (a mean of 10.3), and the two cells are aligned by the potential at the atoms farthest from the cores. A charge counts only where our own test finds its carriers bound to the defect, and not spread through the cell or along a core. A carrier that only a hybrid's own relaxation would trap is missed.", "search": "At the core the learned potential PET-OMat made 56 relaxations, from unlike sites and from random leaps. At each charge of the main search another learned potential relaxed 36 starts. DFT relaxed 13 structures: the lowest of those and some sites picked for their strain or bonding, and at other charges its own lowest and some with a bond opened. The perfect crystal was searched likewise, with 4 in DFT.", "known_errors": "This kind of calculation missed its small check against measurements. In Si, r²SCAN binds neutral O 44% and neutral B 90% more strongly than measured, and neutral Au 53% more weakly, though measurements average over sites. A weaker check of sites, mostly against images of nitride alloys, passed with 9 of 10: in eight cases in GaN, AlN and diamond (four from one experiment) r²SCAN puts the solute on the observed side of the core, as its size alone would, and in GaN it picks the dislocation that gathers more Al, but not the one that gathers more Mg. Binding energies in other hosts, and the charge levels, are unchecked. In 15 repeats, a cell with 1.8 times the atoms changed r²SCAN's binding by 0.025 eV (3%) on average, and by up to 0.08 eV (20%) for a charged dopant in GaAs. In 5, a longer line changed it by 0.016 eV (1%) on average. In 29 random cases, two searches from different seeds, one twice as wide and neither with exchanges of atoms, gave main values within 0.05 eV in 25. For a vacancy and an interstitial in SiC they differed by 0.6 and 0.7 eV (19 and 66%). In 6 cases the energy at some charge differed by over 0.1 eV, so the other charges and the levels are less sure. On 67 bindings in 14 semiconductors, r²SCAN in VASP differed by 0.024 eV (2%) on average, and at most by 0.18 eV (43%), for Cu in InP. That leaves out five in which VASP ended in another spin state, and those in which it gave no value. In 58 tests of r²SCAN, PBEsol and RPBE on small cells, these settings gave forces within 0.5% of those at 600 eV with the default cores.", "charge": {"at_the_core": 0, "in_the_perfect_crystal": -1}, "binding_energy_eV": {"r²SCAN": 1.46, "HSE06": 1.38, "dielectric-dependent r²SCAN hybrid": 1.24}, "agreement": "All find attraction. They span 0.22 eV, or 16% of their mean size.", "by_charge": {"+1": {"r²SCAN at the core": "changes the other dislocation's bonds, probably by passing carriers to it", "r²SCAN in the perfect crystal": "4 As at 2.36–2.37 Å, 2.0 μB"}, "0": {"r²SCAN at the core": "3 As + 3 Al at 2.40–2.72 Å, 1.0 μB", "r²SCAN in the perfect crystal": "4 As at 2.37–2.38 Å, 3.0 μB", "binding_eV": {"r²SCAN": 1.71, "HSE06": 1.95}}, "−1": {"r²SCAN at the core": "3 Al + 3 As at 2.40–2.60 Å, 0.0 μB", "r²SCAN in the perfect crystal": "4 As at 2.38–2.40 Å, 2.0 μB", "binding_eV": {"r²SCAN": 1.48, "HSE06": 1.1}}, "−2": {"r²SCAN at the core": "not calculated", "r²SCAN in the perfect crystal": "4 As at 2.36–2.38 Å, 1.0 μB"}}, "charge_levels": {"about": "Transitions between the charges that count, in eV above the perfect crystal's valence edge, so with no shallow, hydrogen-like ones. HSE06 has only the charges that r²SCAN makes stable, or nearly so, in or near its gap, at the core or in the crystal. The core's are given only within the window in which the clean core stays neutral, as judged by the clean array's bands and by opening or forming a bond to trap two carriers, with like trials of one.", "r²SCAN": {"crystal's_gap": 1.81, "in_the_perfect_crystal": {"0/−1": 0.66, "−1/−2": 1.76}, "window": [0.4, 1.21], "at_the_core": {"0/−1": 0.89}, "binding_eV_with_the_Fermi_level_at_the_window's_ends": [1.71, 1.48]}, "HSE06": {"crystal's_gap": 2.09, "in_the_perfect_crystal": {"0/−1": 0.47, "−1/−2": 1.93}, "window": [0.43, 1.48], "at_the_core": {"0/−1": 1.33}, "binding_eV_with_the_Fermi_level_at_the_window's_ends": [1.95, 1.1]}}, "by_place": {"about": "r²SCAN's binding at each unlike place that it relaxed, with the charge 0 there and in the perfect crystal.", "columns": ["x from the core's middle (Å)", "y", "the clean site's volume (% over the crystal's)", "nearest atoms", "binding (eV)"], "rows": [[0.4, 0.7, 18.6, "3 As + 3 Al at 2.40–2.72 Å, with 1 μB, for 3 in the crystal", 1.71], [2.4, 0.8, 0.7, "3 As + 1 Al at 2.28–2.36 Å, with 1 μB, for 3 in the crystal", 1.25], [-0.5, 1.5, 18.6, "3 As + 3 Al at 2.34–2.63 Å, with 1 μB, for 3 in the crystal", 1.2], [-1.5, 3.8, -6.5, "4 As + 1 Al at 2.33–2.82 Å, with 1 μB, for 3 in the crystal", 0.55], [-9.5, -9.4, 0.1, "4 As at 2.37–2.38 Å", 0.02, "between the dislocations"]]}, "structures_in_r²SCAN": {"about": "Of the main states. Atoms are given in Å from the guest, with z along the line, and at the core y normal to {111}. The crystal's nearest neighbours are 2.46 Å apart. A Löwdin charge depends on its basis, and suits only a comparison of the two places.", "clean_core": {"period_ang": 4.02, "in_8.03_ang_of_line": {"rings_of_3_4_5_or_7_atoms": {"5": 2, "7": 6}, "atoms_without_their_four_usual_neighbours": {"Al bonded to 1 Al and 2 As": 2, "Al bonded to 1 Al and 3 As": 2}}, "shortest_and_longest_bonds_ang": {"Al–As": [2.38, 2.64], "Al–Al": [2.53, 2.53]}, "least_and_greatest_bond_angle_deg": [92, 141]}, "at_the_core": {"ang_from_the_core's_middle": 0.8, "side": "the extra half-plane's (compressed)", "clean_site's_Voronoi_volume_percent_over_the_crystal's": 18.6, "clean_site's_neighbours": {"Al": 1, "As": 2}, "electron's_potential_energy_at_the_clean_site_over_the_far_atoms'_eV": -0.04, "nearest_atoms": "3 As + 3 Al at 2.40–2.72 Å", "ang_off_its_site": 1.37, "host_atoms_that_moved_over_0.3_bonds": 0, "Lowdin_charge_e": 0.66, "moment_added_to_the_cell_muB": 1.0, "guest's_Hirshfeld_moment_muB": 0.68, "atoms": ["Ni 0.00 0.00 0.00", "As -0.82 2.24 0.22", "As -2.13 -0.86 0.87", "Al 1.60 0.21 1.91", "Al -0.77 0.39 -2.40", "As 2.48 -1.00 -0.05", "Al 1.78 0.13 -2.06", "Al 1.31 3.33 0.11", "Al -3.71 -0.19 -1.05", "As 2.41 2.46 -1.89", "Al 1.93 -3.46 -0.36", "Al -1.86 -3.32 1.26", "As 2.32 2.50 2.14", "As -2.58 -1.00 -3.09", "Al -2.00 3.27 -1.67", "As -0.54 -4.12 -0.67", "Al -1.99 3.12 2.24"]}, "in_the_perfect_crystal": {"nearest_atoms": "4 As at 2.38–2.40 Å", "ang_off_its_site": 0.11, "host_atoms_that_moved_over_0.3_bonds": 0, "Lowdin_charge_e": 0.86, "moment_added_to_the_cell_muB": 2.0, "guest's_Hirshfeld_moment_muB": 1.35, "charge_correction_eV": 0.07, "atoms": ["Ni 0.00 0.00 0.00", "As 1.13 -0.82 1.93", "As -0.07 2.39 -0.15", "As -2.28 -0.74 -0.14", "As 1.04 -0.74 -2.03", "Al -0.01 0.00 3.91", "Al 3.42 0.00 1.93", "Al -1.18 3.27 1.85", "Al 1.13 -3.24 1.94", "Al -3.48 0.01 1.85", "Al 2.21 3.26 -0.11", "Al -2.35 -3.19 -0.10", "Al 3.37 0.01 -2.09", "Al 1.11 -3.19 -2.09", "Al -0.04 0.02 -4.08", "Al -3.51 0.02 -2.09", "Al -1.20 3.30 -2.10"]}}, "run_times": ["r²SCAN relaxation of the host alone in the dipole's cell, with a search for lower electronic states, in our DFT code (576 atoms): 31 s on one H100.", "a search of a defect's sites and shapes, with the learned potential PET-OMat, 2 runs (576 atoms): 160 to 265 s each on 16 vCPUs (AMD EPYC).", "r²SCAN relaxation of the defect in the dipole's cell, with a search for lower electronic states, in our DFT code, 13 runs (576 atoms): 55 to 120 s each on one H100.", "relaxations with a learned potential, and not DFT, 7 runs (576 atoms): 3 to 11 s each on one shared H100.", "r²SCAN relaxation of the host after the guest has left, in the dipole's cell, with a search for lower electronic states, in our DFT code, 6 runs (576 atoms): 33 to 40 s each on one H100.", "HSE06 single point of the defect in the dipole's cell, with a search for lower electronic states, in our DFT code, 2 runs (576 atoms): 88 to 118 s each on one H100.", "HSE06 single point of the host alone in the dipole's cell, with a search for lower electronic states, in our DFT code (576 atoms): 49 s on one H100.", "r²SCAN relaxation of carriers that the clean core traps, in the dipole's cell, with a search for lower electronic states, in our DFT code, 6 runs (576 atoms): 59 to 169 s each on one H100.", "HSE06 single point of carriers that the clean core traps, in the dipole's cell, with a search for lower electronic states, in our DFT code, 3 runs (576 atoms): 52 to 53 s each on one H100.", "dielectric-dependent r²SCAN hybrid single point of the defect in the dipole's cell, with a search for lower electronic states, in our DFT code (576 atoms): 109 s on one H100.", "dielectric-dependent r²SCAN hybrid single point of the host alone in the dipole's cell, with a search for lower electronic states, in our DFT code (576 atoms): 70 s on one H100.", "r²SCAN relaxation of the host alone in the perfect supercell, with a search for lower electronic states, in our DFT code (576 atoms): 24 s on one H100.", "r²SCAN relaxation of the defect in the perfect supercell, with a search for lower electronic states, in our DFT code, 4 runs (576 atoms): 46 to 82 s each on one H100.", "HSE06 single point of the defect in the perfect supercell, with a search for lower electronic states, in our DFT code, 4 runs (576 atoms): 89 to 192 s each on one H100.", "HSE06 single point of the host alone in the perfect supercell, with a search for lower electronic states, in our DFT code (576 atoms): 50 s on one H100.", "dielectric-dependent r²SCAN hybrid single point of the defect in the perfect supercell, with a search for lower electronic states, in our DFT code (576 atoms): 182 s on one H100.", "dielectric-dependent r²SCAN hybrid single point of the host alone in the perfect supercell, with a search for lower electronic states, in our DFT code (576 atoms): 72 s on one H100."]}